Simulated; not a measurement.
{"film": "amorphous In–Ga–Zn oxide (In:Ga:Zn = 4:1:1)", "defect": "one H in an oxygen vacancy", "method": "Plane-wave PAW DFT in VASP 6.6.1, with the potentials In_d, Ga_d_GW, Zn, O and H, at 450 eV, in a periodic amorphous cell of about 72 metal atoms, made self-consistent at the one k-point (¼, ¼, ¼). Each run begins with a rough one in PBEsol, which in a charged cell gives a BRMIX warning, as it starts from neutral atoms. Every run is a single point at a structure that r²SCAN relaxed in our DFT code, in a cell that a learned potential had quenched. A defect's structure is a minimum from a search about one site. It needn't be the lowest there, nor its charge the stable one. The cell has one defect for about 100 O, and a uniform background cancels any charge. Its O are matched to the perfect film's by the least movement, which also names any vacant site, and a distance from the defect is from the nearest of that site and its H. r²SCAN and LAK are meta-GGAs, and HSE06 is a screened hybrid. A shift is a core electron's binding energy, as XPS sees it, less its element's mean in the perfect cell. An initial-state shift has no hole, and is that of the depth of r²SCAN's 1s level, for the metals too. A shift with the hole comes from the cost in total energy of taking an electron from one atom's O 1s, In 3d, Ga 2p or Zn 2p shell and out of the cell, while the valence electrons relax, without spin, and the atoms and the other core electrons are held. That cost less the 1s level's depth is set against its mean over eight O, or two atoms of that metal, drawn at random from the perfect cell, and the difference is added to the initial-state shift. A defect's cell is aligned with the perfect one on the levels of the half of the atoms that lie furthest from the defect. The atoms described are any hydroxyl's O, the nearest metal to any H on metal and, where electrons are trapped, the nearby metal or pair of metals whose spheres gain most s electrons in r²SCAN. Beside an H, those must also match the metals that hold the electrons in our DFT code. If that leaves no O or no metal, the most changed one is added, which is that within 4 Å whose 1s level the defect moves most, up or down. In, Ga and Zn count as bonded to O within 2.65, 2.35 and 2.5 Å, and to H within 2.45, 2.2 and 2.25, and H to O within 1.3.", "film's_making": "The film is modelled by 7 cubic, periodic and stoichiometric cells of 174 atoms, with no surface and no hydrogen of their own. A learned potential cooled each from a melt, at 10 K/ps from 1,900 to 700 K, at no pressure. 1 more of this film's cells was dropped for beginning to crystallise. r²SCAN relaxed the cells to zero pressure, though a cube keeps a shear stress of about 1 GPa, and aged them: it put a vacancy (neutral, and +2) or a proton at each O, or a hydride beside each metal atom, relaxed, undid that and relaxed again, and kept any form that was over 0.04 eV lower with no O–O or metal–metal bond. A wider search can still find lower ones. A sputtered or ALD film isn't made so, and its structure may differ.", "known_errors": "An initial-state shift can have the wrong sign beside a defect: in our first 450 or so defects, r²SCAN's hole added 0.4 to 1.0 eV at a hydroxyl, and took 0.3 to 1.0 eV from a metal with trapped electrons, 0.2 ± 0.1 from a hydride's metal and 0.1 ± 0.2 from an O beside a vacancy. Beside a charged defect that was alone, with no free carriers, the shifts would be roughly 0.2 eV higher for each positive charge and lower for each negative one, which can be 100% of them, and that isn't added. The few drawn atoms leave the zero of the shifts with a hole unsure by about 0.04 eV, or 8% of a shift of 0.5 eV. In five defects' cells, a cutoff of 600 eV or four k-points moved r²SCAN's shifts by at most 0.01 eV, or 2% of their mean size. Between gases, such shifts were within about 5% of those of PySCF with all electrons, though each metal had only two or three gases. No larger cell was tried, and no second code has repeated a film.", "lab_check": "Against hydroxyls' measured O 1s shifts in eight crystalline hydroxides and oxyhydroxides, r²SCAN's were 14% (0.16 eV) off on average, mostly too small, which passes our bar of 25%. LAK's and HSE06's were 12% off. In amorphous InGaZnO₄, ZnGa₂O₄ and ZnAl₂O₄, seven separations of O 1s from a metal's line, less the same in that metal's own oxide, were 92% (0.23 eV) off in r²SCAN, which misses that bar, though the sources themselves scatter by 0.1 to 0.3 eV. The shifts of metal–metal bonds in GaSe and InSe had the right sign and were 33% too small, but are too few for a test. No shift at a vacancy or a hydride was checked.", "series": "XPS shifts: single H atoms in oxygen vacancies in amorphous In–Ga–Zn oxide (In:Ga:Zn = 4:1:1)", "cell": {"name": "cell 6, site 86", "atoms_with_no_defect": "In48 Ga12 Zn12 O102", "side_Å": 13.17, "film's_density_g/cm³": 6.37}, "charge": "−1", "hydrogen_is": "H on metal", "metals_about_the_vacant_site_in_the_perfect_film": "In3Zn", "atoms_within_4_Å_of_the_defect_or_described_below,_by_their_numbers_in_this_cell,_xyz_in_Å": "the vacant site: -0.41 0.84 -0.15; H 173: 0.00 0.00 0.00; Zn 62: -0.84 -1.21 -0.69; In 13: -1.01 2.12 -1.42; In 39: 1.84 0.14 -1.08; In 46: -0.33 2.65 1.28; O 162: 0.50 -1.10 -2.25; Ga 53: 1.74 -0.06 1.98; O 164: 2.37 1.21 0.62; O 161: 1.13 1.98 -2.19; O 110: 2.37 -1.40 0.62; O 114: 0.56 1.23 2.64; O 151: -0.79 -2.85 0.24; O 159: -1.40 0.91 -3.05; O 101: -2.89 -0.17 1.54; O 128: -2.76 -1.14 -1.26; O 124: -3.26 2.07 -1.22; O 146: 0.72 -1.47 2.85; In 45: 0.89 -3.15 1.48; In 43: -3.76 1.76 0.95; O 73: 0.49 4.39 0.24; O 144: -2.45 3.12 1.93; Zn 66: -0.02 -0.02 -3.88; In 26: 1.61 3.90 -1.42; Ga 56: -3.84 -1.05 0.22", "about_this_form": ["In r²SCAN this form's highest filled level lies over the conduction edge or within 0.3 eV of it, so in a larger cell the band may take its electrons.", "Its H is bonded as at charge +1, and metals nearby trap the two further electrons. Except in Ga-rich films with no In, such forms nearly always lie over their site's form at +1 in HSE06, even with the Fermi level at the conduction edge."], "atoms": [{"line": "O 1s of atom 73", "is": "the most changed O within 4 Å", "neighbours_(and_how_many_O_each_metal_has)": "Zn at 1.91 Å (4 O), In at 2.06 Å (5 O), In at 2.19 Å (4 O)", "from_the_defect_Å": 3.68, "in_the_perfect_film": "Zn at 2.00 Å (4 O), In at 2.14 Å (5 O), In at 2.15 Å (5 O), In at 2.36 Å (6 O)", "moved_from_there_Å": 0.9, "initial-state_shift_in_r²SCAN_eV": -0.58, "of_which_the_change_from_the_perfect_film_eV": -0.93, "shift_with_the_hole_eV": {"r²SCAN": -0.92, "LAK": -0.96, "HSE06": -1.01}}, {"line": "Zn 2p of atom 62", "is": "the nearest metal to an H on metal", "neighbours": "O at 1.88, 2.00 and 2.06 Å; H at 1.62 Å; nearest metal In at 3.02 Å", "from_the_defect_Å": 1.62, "in_the_perfect_film": "O at 1.91, 2.02, 2.02 and 2.06 Å; nearest metal In at 3.04 Å", "moved_from_there_Å": 0.24, "initial-state_shift_in_r²SCAN_eV": 0.01, "of_which_the_change_from_the_perfect_film_eV": 0.32, "shift_with_the_hole_eV": {"r²SCAN": -0.36, "LAK": -0.46, "HSE06": -0.4}}, {"line": "In 3d of atom 13", "is": "a metal with a share of the trapped electrons", "neighbours": "O at 2.07, 2.22, 2.26 and 2.28 Å; nearest metal In at 2.83 Å", "from_the_defect_Å": 1.9, "in_the_perfect_film": "O at 2.06, 2.14, 2.16, 2.20, 2.21 and 2.36 Å; nearest metal In at 3.11 Å", "moved_from_there_Å": 0.3, "s_electrons_gained_in_r²SCAN": 0.14, "initial-state_shift_in_r²SCAN_eV": -0.09, "of_which_the_change_from_the_perfect_film_eV": 0.36, "shift_with_the_hole_eV": {"r²SCAN": -0.73, "LAK": -0.77, "HSE06": -0.83}}, {"line": "In 3d of atom 46", "is": "a metal with a share of the trapped electrons", "neighbours": "O at 2.16, 2.18, 2.19 and 2.27 Å; nearest metal In at 2.83 Å", "from_the_defect_Å": 2.3, "in_the_perfect_film": "O at 2.10, 2.15, 2.16, 2.18 and 2.22 Å; nearest metal In at 3.18 Å", "moved_from_there_Å": 0.37, "s_electrons_gained_in_r²SCAN": 0.12, "initial-state_shift_in_r²SCAN_eV": 0.02, "of_which_the_change_from_the_perfect_film_eV": -0.23, "shift_with_the_hole_eV": {"r²SCAN": -0.58, "LAK": -0.64, "HSE06": -0.66}}], "other_atoms_within_4_Å": {"columns": "the atom (and its neighbours), its distance from the defect in Å, its initial-state shift in r²SCAN, and the change in that from the perfect film, in eV", "rows": ["In 39 (6 O and 1 H, was 7 O) 2.14 0.13 0.09", "O 162 (InGaZn2) 2.55 -0.07 0.01", "Ga 53 (5 O) 2.64 -0.33 -0.04", "O 164 (In2Ga) 2.73 -0.66 -0.10", "O 161 (In4) 2.81 -0.19 -0.02", "O 110 (In3GaZn, was In3Ga) 2.82 -0.24 0.10", "O 114 (In2Ga) 2.96 -0.52 -0.28", "O 151 (InZn2) 2.96 -0.86 -0.12", "O 159 (In2Zn) 3.07 -0.66 0.11", "O 101 (In2Ga) 3.16 0.06 -0.03", "O 128 (InGaZn) 3.24 0.36 0.07", "O 124 (In4) 3.28 -0.12 -0.11", "O 146 (InGa2, was In2Ga2) 3.29 -0.32 -0.16", "In 45 (6 O) 3.59 -0.65 -0.06", "In 43 (6 O) 3.64 0.27 0.05", "O 144 (In3Ga) 3.70 0.20 -0.22", "Zn 66 (4 O) 3.86 0.10 0.11", "In 26 (5 O) 3.88 -0.14 -0.21", "Ga 56 (4 O) 3.93 -0.10 0.00"]}, "initial-state_shifts_in_r²SCAN_of_the_cell's_101_O": {"mean_change_from_the_perfect_film_of_the_13_within_4_Å_eV": -0.13, "greatest_eV": {"here": 0.69, "at_the_same_sites_in_the_perfect_film": 0.69}, "number_over_+0.8_eV": {"here": 0, "at_the_same_sites_in_the_perfect_film": 0}}, "rough_addition_to_the_shifts_beside_the_defect_if_it_were_alone,_with_no_background_or_free_carriers,_as_a_point_charge_in_the_film's_calculated_static_permittivity_eV": -0.18, "mean_seconds_for_one_hole_on_16_vCPUs,_with_the_last_two_starting_from_r²SCAN's_orbitals": {"the start in PBEsol": 277, "r²SCAN": 501, "LAK": 580, "HSE06": 2997}, "run_times": ["r²SCAN ground state, with core levels and field gradients, in VASP, 2 runs (174 atoms): 851 to 996 s each on 16 vCPUs (AMD EPYC).", "single points with a core hole in r²SCAN, then LAK, then HSE06, in VASP, 4 runs (174 atoms): 3,749 to 5,226 s each on 16 vCPUs (AMD EPYC, Intel Xeon).", "LAK ground state, with core levels and field gradients, in VASP (174 atoms): 1,032 s on 16 vCPUs (AMD EPYC).", "HSE06 ground state, with core levels and field gradients, in VASP (174 atoms): 3,053 s on 16 vCPUs (AMD EPYC)."]}